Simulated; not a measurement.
{"formula": "CsAgHfS3", "space_group": "P2_1/m", "property": "refractive index and optical absorption", "method": {"name": "r²SCAN+rVV10 by independent particles, moved to HSE06's gap, without excitons, local fields, phonons or spin–orbit coupling", "program": "dft", "known_error": "In our tests on 54 crystals with direct gaps over 1.2 eV, it missed the refractive index measured below the gap by 3% on average, while Abbe numbers were about a quarter too high, and absorption near the edge was often only half the measured."}, "notes": ["The onsets share the error of HSE06's gap. In our tests on nine compounds of Cu with an early transition metal, HSE06 was usually too wide, by 0.3 eV on average, and in two such oxides of Ag it was within 0.25.", "The remaining notes are on the crystal's structure and ground state.", "r²SCAN+rVV10 puts Cu's and Ag's filled d levels too high, so such a compound's gap is typically 0.6 to 1.1 eV too narrow, and can close."], "caution": "Some of these results are doubtful; see the notes after them.", "structure": {"cell": {"a": 8.712, "b": 3.835, "c": 9.879, "beta": 112.92}, "sites": [["Cs", "2e", 0.2464, 0.25, 0.274], ["Ag", "2e", 0.0675, 0.25, 0.6082], ["Hf", "2e", 0.6839, 0.25, 0.1525], ["S", "2e", 0.1316, 0.25, 0.8766], ["S", "2e", 0.5256, 0.25, 0.8689], ["S", "2e", 0.7474, 0.25, 0.4217]], "relaxed_in": "r²SCAN+rVV10", "starting_structure": "a calculated one from the Open Quantum Materials Database"}, "values": {"refractive_index_at_long_wavelengths": 2.42, "electronic_permittivity": 5.86, "refractive_index_at_589_nm": 2.61, "refractive_index_at_589_nm_by_polarisation": {"at 19° from a": 2.42, "along b": 2.69, "at 42° from c": 2.71}, "birefringence_at_long_wavelengths": 0.197, "birefringence_at_589_nm": 0.292, "abbe_number": null, "onset_of_direct_absorption_at_1_per_μm_eV": 2.52, "onset_above_band_gap_eV": 0.71, "onset_of_direct_absorption_at_10_per_μm_eV": 3.31, "direct_absorption_at_589_nm_per_μm": 0.38, "efficiency_of_an_ideal_solar_cell_0.5_μm_thick_by_direct_absorption_percent": 12.3}, "ground_state": {"method": "r²SCAN+rVV10", "program": "dft", "energy_above_hull_meV_per_atom": 0, "magnetic_order": "none"}, "notes_on_the_results": {"notes": ["Every transition is moved up by 0.59 eV, which makes the least direct gap 1.89 eV, as in HSE06. The band gap in HSE06 is 1.81 eV, and without phonons nothing is absorbed between the two.", "The transition across r²SCAN+rVV10's least direct gap, at Γ, is forbidden or nearly so: its Kane energy 2|p|²/m is under 0.01 eV. The first transition at that point whose mean Kane energy is 1 eV or more lies 1.39 eV higher.", "Direct absorption that is under 1 per μm, but can still matter in a thick piece, begins at the least direct gap of 1.89 eV.", "Some polarisation reaches 1 per μm at 2.27 eV, and at 2.89 eV all of them do, a spread of 0.62 eV. The first polarisation lies along b and the last at 18° from a, 90° apart.", "Up to 9 eV, the mean ε₂, smoothed by 0.1 eV, has peaks of 7.9 at 4.1 eV and 6.3 at 7.8 eV.", "Light of 589 nm lies above the direct gap, so the index there is the real part of a complex one, which we haven't tested and which can change fast with the wavelength. The mean index rises by 0.1755 from 656 to 486 nm, for an Abbe number of 9.2, which doesn't count, since the crystal absorbs at or near those wavelengths.", "Sunlight (AM1.5G) offers 19.3 mA/cm² above the band gap of 1.81 eV, of which a film 500 nm thick on a mirror, with no reflection at its front, absorbs 9.0 by direct transitions. With only the radiative loss of a perfect absorber with that gap, a film's efficiency would be 12.3%."]}, "run_times": {"this_property": ["HSE06 single point with band energies (12 atoms, 63 k-points, bands at 4 k-points): 36 s on 16 vCPUs (Intel Xeon).", "r²SCAN+rVV10 single point with independent-particle optics (12 atoms, 60 k-points, 30-point k-mesh for the optics, 138 bands, k·p interpolation between the k-points): 1.9 min on 4 vCPUs (Intel Xeon).", "r²SCAN+rVV10 single point with independent-particle optics (12 atoms, 60 k-points, 1 k-point for the optics, 29 empty bands): 51 s on 4 vCPUs (Intel Xeon).", "Together these used 20 vCPU-minutes."]}}